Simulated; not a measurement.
{"series": "the dangling bonds of one stack, in a stack of SiO₂ on relaxed Si₀.₂₅Ge₀.₇₅(001)", "what_changes": "its site", "about": "These values are gathered from the members' own records, and the series may have further members that aren't given here. A pair of members is compared in the methods that have both. The methods disagree on it if two put it in opposite orders, each by more than any stated margin, and it's otherwise too close to tell if one is within that margin. Signs are counted likewise. A percentage is null where the mean size is within the margin. Agreement between methods doesn't show that they're right.", "quantities": [{"quantity": "the level +1/0, in eV over the valence edge of Si₀.₂₅Ge₀.₇₅", "methods_and_checks": ["Plane-wave PAW DFT, with waves that fade out about a cutoff of 510 eV and end at 561, the one k-point (¼, ¼, ¼) and 0.01 eV of Gaussian smearing. The meta-GGA r²SCAN and the screened hybrid HSE06 each relaxed all the atoms, at a fixed lattice. Each cell is a periodic stack of 200 to 350 atoms or so, and a charge's images are corrected for in a model of layered dielectrics. Each charge has the lowest form that a search found near that site with the charge kept at the defect. Where a level lies outside the stack's gap, one of its charges is only metastable, and may lie several eV over a form that gives its carrier to the bands. A layer's band edges are calculated apart, in the same functional on a k-mesh, and lined up by the potential at its inner atoms. They are the bulk material's, and lack a thin layer's confinement, though a monolayer's are those of the lone sheet. A crystal's have r²SCAN's shift from spin–orbit coupling, which nothing else has, and a glass's lie in the tails of its bands. Against 10 measured levels of dangling bonds at Si and SiC under SiO₂, HSE06 was 0.58 eV off on average (28% of the gap). That failed our check, as it did no better between like cases than predicting no change. On Si its +1/0 levels were on average 0.31 eV too low (28%), and its 0/−1 levels 0.13 eV too high (12%). On SiC those of a C adatom over a second-layer C, which may not be the measured centre, were 2.01 eV too high (62%). Against 46 measured levels of main-group defects in bulk crystals, placed in the middle of such stacks' channels, HSE06 gave a value for 43, and was 0.13 eV off on average (7% of the gap). That missed our marks, but beat predicting no change between like cases. Against 24 measured levels of transition metals placed likewise, HSE06 was 0.18 eV off on average (13% of the gap). That passed our check. Against 9 measured levels in insulators, which are less surely assigned, HSE06 gave a value for 7, and was 0.54 eV off on average (8% of the insulator's calculated gap), mostly too low. That missed our marks, but beat predicting no change between like cases. Against 36 measured valence offsets at insulators, HSE06 was 0.73 eV off on average (36% of their size), mostly too low. That missed our marks, but beat predicting no change between like cases. HSE06's isotropic hyperfine couplings were a median of 22% from 9 measured ones. That missed our marks, but beat predicting no change between like cases. On SiO₂ on relaxed Si₀.₂₅Ge₀.₇₅(001): The alloy's order has two planes of pure Ge and two of half Ge in turn, which a trend with depth will follow."], "members": [{"member": "a dangling bond on Ge, backed by two Ge and one Si, 0.5 Å into the Si₀.₂₅Ge₀.₇₅ from interface 2, relaxed Si₀.₂₅Ge₀.₇₅(001) under SiO₂ (at H109)", "HSE06": -0.54, "HISS": -0.44, "TASK": -0.92, "r²SCAN": -0.72}, {"member": "a dangling bond on Ge, backed by two Ge and one Si, 0.5 Å into the Si₀.₂₅Ge₀.₇₅ from interface 2, relaxed Si₀.₂₅Ge₀.₇₅(001) under SiO₂ (at H112)", "HSE06": -0.4, "HISS": -0.32, "TASK": -0.7, "r²SCAN": -0.54}, {"member": "a dangling bond on Ge, backed by two Si and one Ge, 0.9 Å into the Si₀.₂₅Ge₀.₇₅ from interface 1, relaxed Si₀.₂₅Ge₀.₇₅(001) under SiO₂ (at H106)", "HSE06": -0.44, "HISS": -0.37, "TASK": -0.68}, {"member": "a dangling bond on Ge, backed by two Si and one Ge, 1.4 Å into the Si₀.₂₅Ge₀.₇₅ from interface 1, relaxed Si₀.₂₅Ge₀.₇₅(001) under SiO₂ (at H107)", "HSE06": -0.04, "HISS": 0.05, "TASK": -0.32, "r²SCAN": -0.28}], "agreement": {"margin": 0.05, "HISS against HSE06": {"on_each_member's_sign": {"agree": 3, "disagree": 0, "too_close_to_tell": 1}, "on_each_pair's_order": {"agree": 5, "disagree": 0, "too_close_to_tell": 1}, "mean_difference": 0.085, "mean_absolute_difference_as_percent_of_the_mean_size": 23.9, "mean_absolute_difference_in_changes_between_members_as_percent_of_their_mean_size": 6.5}, "TASK against HSE06": {"on_each_member's_sign": {"agree": 3, "disagree": 0, "too_close_to_tell": 1}, "on_each_pair's_order": {"agree": 5, "disagree": 0, "too_close_to_tell": 1}, "mean_difference": -0.3, "mean_absolute_difference_as_percent_of_the_mean_size": 84.5, "mean_absolute_difference_in_changes_between_members_as_percent_of_their_mean_size": 28.6}, "r²SCAN against HSE06": {"on_each_member's_sign": {"agree": 2, "disagree": 0, "too_close_to_tell": 1}, "on_each_pair's_order": {"agree": 3, "disagree": 0}, "mean_difference": -0.187, "mean_absolute_difference_as_percent_of_the_mean_size": 57.1, "mean_absolute_difference_in_changes_between_members_as_percent_of_their_mean_size": 20.0}}}, {"quantity": "the level 0/−1, in eV over the valence edge of Si₀.₂₅Ge₀.₇₅", "methods_and_checks": ["Plane-wave PAW DFT, with waves that fade out about a cutoff of 510 eV and end at 561, the one k-point (¼, ¼, ¼) and 0.01 eV of Gaussian smearing. The meta-GGA r²SCAN and the screened hybrid HSE06 each relaxed all the atoms, at a fixed lattice. Each cell is a periodic stack of 200 to 350 atoms or so, and a charge's images are corrected for in a model of layered dielectrics. Each charge has the lowest form that a search found near that site with the charge kept at the defect. Where a level lies outside the stack's gap, one of its charges is only metastable, and may lie several eV over a form that gives its carrier to the bands. A layer's band edges are calculated apart, in the same functional on a k-mesh, and lined up by the potential at its inner atoms. They are the bulk material's, and lack a thin layer's confinement, though a monolayer's are those of the lone sheet. A crystal's have r²SCAN's shift from spin–orbit coupling, which nothing else has, and a glass's lie in the tails of its bands. Against 10 measured levels of dangling bonds at Si and SiC under SiO₂, HSE06 was 0.58 eV off on average (28% of the gap). That failed our check, as it did no better between like cases than predicting no change. On Si its +1/0 levels were on average 0.31 eV too low (28%), and its 0/−1 levels 0.13 eV too high (12%). On SiC those of a C adatom over a second-layer C, which may not be the measured centre, were 2.01 eV too high (62%). Against 46 measured levels of main-group defects in bulk crystals, placed in the middle of such stacks' channels, HSE06 gave a value for 43, and was 0.13 eV off on average (7% of the gap). That missed our marks, but beat predicting no change between like cases. Against 24 measured levels of transition metals placed likewise, HSE06 was 0.18 eV off on average (13% of the gap). That passed our check. Against 9 measured levels in insulators, which are less surely assigned, HSE06 gave a value for 7, and was 0.54 eV off on average (8% of the insulator's calculated gap), mostly too low. That missed our marks, but beat predicting no change between like cases. Against 36 measured valence offsets at insulators, HSE06 was 0.73 eV off on average (36% of their size), mostly too low. That missed our marks, but beat predicting no change between like cases. HSE06's isotropic hyperfine couplings were a median of 22% from 9 measured ones. That missed our marks, but beat predicting no change between like cases. On SiO₂ on relaxed Si₀.₂₅Ge₀.₇₅(001): The alloy's order has two planes of pure Ge and two of half Ge in turn, which a trend with depth will follow."], "members": [{"member": "a dangling bond on Ge, backed by two Ge and one Si, 0.5 Å into the Si₀.₂₅Ge₀.₇₅ from interface 2, relaxed Si₀.₂₅Ge₀.₇₅(001) under SiO₂ (at H109)", "HSE06": 0.01, "HISS": 0.3, "TASK": -0.16, "r²SCAN": -0.2}, {"member": "a dangling bond on Ge, backed by two Ge and one Si, 0.5 Å into the Si₀.₂₅Ge₀.₇₅ from interface 2, relaxed Si₀.₂₅Ge₀.₇₅(001) under SiO₂ (at H112)", "HSE06": 0.34, "HISS": 0.63, "TASK": 0.22, "r²SCAN": 0.14}, {"member": "a dangling bond on Ge, backed by two Si and one Ge, 0.9 Å into the Si₀.₂₅Ge₀.₇₅ from interface 1, relaxed Si₀.₂₅Ge₀.₇₅(001) under SiO₂ (at H106)", "HSE06": 0.22, "HISS": 0.5, "TASK": 0.06, "r²SCAN": 0.01}, {"member": "a dangling bond on Ge, backed by two Si and one Ge, 1.4 Å into the Si₀.₂₅Ge₀.₇₅ from interface 1, relaxed Si₀.₂₅Ge₀.₇₅(001) under SiO₂ (at H107)", "HSE06": 0.51, "HISS": 0.78, "TASK": 0.41, "r²SCAN": 0.29}], "agreement": {"margin": 0.05, "HISS against HSE06": {"on_each_member's_sign": {"agree": 3, "disagree": 0, "too_close_to_tell": 1}, "on_each_pair's_order": {"agree": 6, "disagree": 0}, "mean_difference": 0.282, "mean_absolute_difference_as_percent_of_the_mean_size": 104.6, "mean_absolute_difference_in_changes_between_members_as_percent_of_their_mean_size": 4.3}, "TASK against HSE06": {"on_each_member's_sign": {"agree": 3, "disagree": 0, "too_close_to_tell": 1}, "on_each_pair's_order": {"agree": 6, "disagree": 0}, "mean_difference": -0.138, "mean_absolute_difference_as_percent_of_the_mean_size": 50.9, "mean_absolute_difference_in_changes_between_members_as_percent_of_their_mean_size": 15.4}, "r²SCAN against HSE06": {"on_each_member's_sign": {"agree": 2, "disagree": 0, "too_close_to_tell": 2}, "on_each_pair's_order": {"agree": 6, "disagree": 0}, "mean_difference": -0.21, "mean_absolute_difference_as_percent_of_the_mean_size": 77.8, "mean_absolute_difference_in_changes_between_members_as_percent_of_their_mean_size": 3.7}}}, {"quantity": "the formation energy of charge +1, in eV, from the site with its H, with atoms exchanged with their elements and the Fermi level at the valence edge of Si₀.₂₅Ge₀.₇₅", "methods_and_checks": ["Plane-wave PAW DFT, with waves that fade out about a cutoff of 510 eV and end at 561, the one k-point (¼, ¼, ¼) and 0.01 eV of Gaussian smearing. The meta-GGA r²SCAN and the screened hybrid HSE06 each relaxed all the atoms, at a fixed lattice. Each cell is a periodic stack of 200 to 350 atoms or so, and a charge's images are corrected for in a model of layered dielectrics. Each charge has the lowest form that a search found near that site with the charge kept at the defect. Where a level lies outside the stack's gap, one of its charges is only metastable, and may lie several eV over a form that gives its carrier to the bands. A layer's band edges are calculated apart, in the same functional on a k-mesh, and lined up by the potential at its inner atoms. They are the bulk material's, and lack a thin layer's confinement, though a monolayer's are those of the lone sheet. A crystal's have r²SCAN's shift from spin–orbit coupling, which nothing else has, and a glass's lie in the tails of its bands. Against 10 measured levels of dangling bonds at Si and SiC under SiO₂, HSE06 was 0.58 eV off on average (28% of the gap). That failed our check, as it did no better between like cases than predicting no change. On Si its +1/0 levels were on average 0.31 eV too low (28%), and its 0/−1 levels 0.13 eV too high (12%). On SiC those of a C adatom over a second-layer C, which may not be the measured centre, were 2.01 eV too high (62%). Against 46 measured levels of main-group defects in bulk crystals, placed in the middle of such stacks' channels, HSE06 gave a value for 43, and was 0.13 eV off on average (7% of the gap). That missed our marks, but beat predicting no change between like cases. Against 24 measured levels of transition metals placed likewise, HSE06 was 0.18 eV off on average (13% of the gap). That passed our check. Against 9 measured levels in insulators, which are less surely assigned, HSE06 gave a value for 7, and was 0.54 eV off on average (8% of the insulator's calculated gap), mostly too low. That missed our marks, but beat predicting no change between like cases. Against 36 measured valence offsets at insulators, HSE06 was 0.73 eV off on average (36% of their size), mostly too low. That missed our marks, but beat predicting no change between like cases. HSE06's isotropic hyperfine couplings were a median of 22% from 9 measured ones. That missed our marks, but beat predicting no change between like cases. On SiO₂ on relaxed Si₀.₂₅Ge₀.₇₅(001): The alloy's order has two planes of pure Ge and two of half Ge in turn, which a trend with depth will follow."], "members": [{"member": "a dangling bond on Ge, backed by two Ge and one Si, 0.5 Å into the Si₀.₂₅Ge₀.₇₅ from interface 2, relaxed Si₀.₂₅Ge₀.₇₅(001) under SiO₂ (at H109)", "HSE06": 1.54, "HISS": 1.53, "r²SCAN": 1.69}, {"member": "a dangling bond on Ge, backed by two Ge and one Si, 0.5 Å into the Si₀.₂₅Ge₀.₇₅ from interface 2, relaxed Si₀.₂₅Ge₀.₇₅(001) under SiO₂ (at H112)", "HSE06": 1.32, "HISS": 1.32, "r²SCAN": 1.41}, {"member": "a dangling bond on Ge, backed by two Si and one Ge, 0.9 Å into the Si₀.₂₅Ge₀.₇₅ from interface 1, relaxed Si₀.₂₅Ge₀.₇₅(001) under SiO₂ (at H106)", "HSE06": 1.42, "HISS": 1.42}, {"member": "a dangling bond on Ge, backed by two Si and one Ge, 1.4 Å into the Si₀.₂₅Ge₀.₇₅ from interface 1, relaxed Si₀.₂₅Ge₀.₇₅(001) under SiO₂ (at H107)", "HSE06": 0.84, "HISS": 0.84, "r²SCAN": 1.05}], "agreement": {"margin": 0.05, "all methods": {"on_each_member's_sign": {"agree": 4, "disagree": 0}, "on_each_pair's_order": {"agree": 6, "disagree": 0}}, "HISS against HSE06": {"on_each_member's_sign": {"agree": 4, "disagree": 0}, "on_each_pair's_order": {"agree": 6, "disagree": 0}, "mean_difference": -0.0025, "mean_absolute_difference_as_percent_of_the_mean_size": 0.2, "mean_absolute_difference_in_changes_between_members_as_percent_of_their_mean_size": 1.4}, "r²SCAN against HSE06": {"on_each_member's_sign": {"agree": 3, "disagree": 0}, "on_each_pair's_order": {"agree": 3, "disagree": 0}, "mean_difference": 0.15, "mean_absolute_difference_as_percent_of_the_mean_size": 12.2, "mean_absolute_difference_in_changes_between_members_as_percent_of_their_mean_size": 17.1}}}, {"quantity": "the formation energy of charge 0, in eV, from the site with its H, with atoms exchanged with their elements", "methods_and_checks": ["Plane-wave PAW DFT, with waves that fade out about a cutoff of 510 eV and end at 561, the one k-point (¼, ¼, ¼) and 0.01 eV of Gaussian smearing. The meta-GGA r²SCAN and the screened hybrid HSE06 each relaxed all the atoms, at a fixed lattice. Each cell is a periodic stack of 200 to 350 atoms or so, and a charge's images are corrected for in a model of layered dielectrics. Each charge has the lowest form that a search found near that site with the charge kept at the defect. Where a level lies outside the stack's gap, one of its charges is only metastable, and may lie several eV over a form that gives its carrier to the bands. A layer's band edges are calculated apart, in the same functional on a k-mesh, and lined up by the potential at its inner atoms. They are the bulk material's, and lack a thin layer's confinement, though a monolayer's are those of the lone sheet. A crystal's have r²SCAN's shift from spin–orbit coupling, which nothing else has, and a glass's lie in the tails of its bands. Against 10 measured levels of dangling bonds at Si and SiC under SiO₂, HSE06 was 0.58 eV off on average (28% of the gap). That failed our check, as it did no better between like cases than predicting no change. On Si its +1/0 levels were on average 0.31 eV too low (28%), and its 0/−1 levels 0.13 eV too high (12%). On SiC those of a C adatom over a second-layer C, which may not be the measured centre, were 2.01 eV too high (62%). Against 46 measured levels of main-group defects in bulk crystals, placed in the middle of such stacks' channels, HSE06 gave a value for 43, and was 0.13 eV off on average (7% of the gap). That missed our marks, but beat predicting no change between like cases. Against 24 measured levels of transition metals placed likewise, HSE06 was 0.18 eV off on average (13% of the gap). That passed our check. Against 9 measured levels in insulators, which are less surely assigned, HSE06 gave a value for 7, and was 0.54 eV off on average (8% of the insulator's calculated gap), mostly too low. That missed our marks, but beat predicting no change between like cases. Against 36 measured valence offsets at insulators, HSE06 was 0.73 eV off on average (36% of their size), mostly too low. That missed our marks, but beat predicting no change between like cases. HSE06's isotropic hyperfine couplings were a median of 22% from 9 measured ones. That missed our marks, but beat predicting no change between like cases. On SiO₂ on relaxed Si₀.₂₅Ge₀.₇₅(001): The alloy's order has two planes of pure Ge and two of half Ge in turn, which a trend with depth will follow."], "members": [{"member": "a dangling bond on Ge, backed by two Ge and one Si, 0.5 Å into the Si₀.₂₅Ge₀.₇₅ from interface 2, relaxed Si₀.₂₅Ge₀.₇₅(001) under SiO₂ (at H109)", "HSE06": 1.01, "HISS": 1.09, "r²SCAN": 0.97}, {"member": "a dangling bond on Ge, backed by two Ge and one Si, 0.5 Å into the Si₀.₂₅Ge₀.₇₅ from interface 2, relaxed Si₀.₂₅Ge₀.₇₅(001) under SiO₂ (at H112)", "HSE06": 0.91, "HISS": 1.0, "r²SCAN": 0.87}, {"member": "a dangling bond on Ge, backed by two Si and one Ge, 0.9 Å into the Si₀.₂₅Ge₀.₇₅ from interface 1, relaxed Si₀.₂₅Ge₀.₇₅(001) under SiO₂ (at H106)", "HSE06": 0.99, "HISS": 1.06, "r²SCAN": 0.95}, {"member": "a dangling bond on Ge, backed by two Si and one Ge, 1.4 Å into the Si₀.₂₅Ge₀.₇₅ from interface 1, relaxed Si₀.₂₅Ge₀.₇₅(001) under SiO₂ (at H107)", "HSE06": 0.79, "HISS": 0.89, "r²SCAN": 0.77}], "agreement": {"margin": 0.05, "all methods": {"on_each_member's_sign": {"agree": 4, "disagree": 0}, "on_each_pair's_order": {"agree": 5, "disagree": 0, "too_close_to_tell": 1}}, "HISS against HSE06": {"on_each_member's_sign": {"agree": 4, "disagree": 0}, "on_each_pair's_order": {"agree": 5, "disagree": 0, "too_close_to_tell": 1}, "mean_difference": 0.085, "mean_absolute_difference_as_percent_of_the_mean_size": 9.2, "mean_absolute_difference_in_changes_between_members_as_percent_of_their_mean_size": 13.5}, "r²SCAN against HSE06": {"on_each_member's_sign": {"agree": 4, "disagree": 0}, "on_each_pair's_order": {"agree": 5, "disagree": 0, "too_close_to_tell": 1}, "mean_difference": -0.035, "mean_absolute_difference_as_percent_of_the_mean_size": 3.8, "mean_absolute_difference_in_changes_between_members_as_percent_of_their_mean_size": 8.1}}}, {"quantity": "the formation energy of charge −1, in eV, from the site with its H, with atoms exchanged with their elements and the Fermi level at the valence edge of Si₀.₂₅Ge₀.₇₅", "methods_and_checks": ["Plane-wave PAW DFT, with waves that fade out about a cutoff of 510 eV and end at 561, the one k-point (¼, ¼, ¼) and 0.01 eV of Gaussian smearing. The meta-GGA r²SCAN and the screened hybrid HSE06 each relaxed all the atoms, at a fixed lattice. Each cell is a periodic stack of 200 to 350 atoms or so, and a charge's images are corrected for in a model of layered dielectrics. Each charge has the lowest form that a search found near that site with the charge kept at the defect. Where a level lies outside the stack's gap, one of its charges is only metastable, and may lie several eV over a form that gives its carrier to the bands. A layer's band edges are calculated apart, in the same functional on a k-mesh, and lined up by the potential at its inner atoms. They are the bulk material's, and lack a thin layer's confinement, though a monolayer's are those of the lone sheet. A crystal's have r²SCAN's shift from spin–orbit coupling, which nothing else has, and a glass's lie in the tails of its bands. Against 10 measured levels of dangling bonds at Si and SiC under SiO₂, HSE06 was 0.58 eV off on average (28% of the gap). That failed our check, as it did no better between like cases than predicting no change. On Si its +1/0 levels were on average 0.31 eV too low (28%), and its 0/−1 levels 0.13 eV too high (12%). On SiC those of a C adatom over a second-layer C, which may not be the measured centre, were 2.01 eV too high (62%). Against 46 measured levels of main-group defects in bulk crystals, placed in the middle of such stacks' channels, HSE06 gave a value for 43, and was 0.13 eV off on average (7% of the gap). That missed our marks, but beat predicting no change between like cases. Against 24 measured levels of transition metals placed likewise, HSE06 was 0.18 eV off on average (13% of the gap). That passed our check. Against 9 measured levels in insulators, which are less surely assigned, HSE06 gave a value for 7, and was 0.54 eV off on average (8% of the insulator's calculated gap), mostly too low. That missed our marks, but beat predicting no change between like cases. Against 36 measured valence offsets at insulators, HSE06 was 0.73 eV off on average (36% of their size), mostly too low. That missed our marks, but beat predicting no change between like cases. HSE06's isotropic hyperfine couplings were a median of 22% from 9 measured ones. That missed our marks, but beat predicting no change between like cases. On SiO₂ on relaxed Si₀.₂₅Ge₀.₇₅(001): The alloy's order has two planes of pure Ge and two of half Ge in turn, which a trend with depth will follow."], "members": [{"member": "a dangling bond on Ge, backed by two Ge and one Si, 0.5 Å into the Si₀.₂₅Ge₀.₇₅ from interface 2, relaxed Si₀.₂₅Ge₀.₇₅(001) under SiO₂ (at H109)", "HSE06": 1.02, "HISS": 1.39, "r²SCAN": 0.76}, {"member": "a dangling bond on Ge, backed by two Ge and one Si, 0.5 Å into the Si₀.₂₅Ge₀.₇₅ from interface 2, relaxed Si₀.₂₅Ge₀.₇₅(001) under SiO₂ (at H112)", "HSE06": 1.25, "HISS": 1.63, "r²SCAN": 1.01}, {"member": "a dangling bond on Ge, backed by two Si and one Ge, 0.9 Å into the Si₀.₂₅Ge₀.₇₅ from interface 1, relaxed Si₀.₂₅Ge₀.₇₅(001) under SiO₂ (at H106)", "HSE06": 1.2, "HISS": 1.56, "r²SCAN": 0.97}, {"member": "a dangling bond on Ge, backed by two Si and one Ge, 1.4 Å into the Si₀.₂₅Ge₀.₇₅ from interface 1, relaxed Si₀.₂₅Ge₀.₇₅(001) under SiO₂ (at H107)", "HSE06": 1.31, "HISS": 1.67, "r²SCAN": 1.05}], "agreement": {"margin": 0.05, "all methods": {"on_each_member's_sign": {"agree": 4, "disagree": 0}, "on_each_pair's_order": {"agree": 4, "disagree": 0, "too_close_to_tell": 2}}, "HISS against HSE06": {"on_each_member's_sign": {"agree": 4, "disagree": 0}, "on_each_pair's_order": {"agree": 4, "disagree": 0, "too_close_to_tell": 2}, "mean_difference": 0.367, "mean_absolute_difference_as_percent_of_the_mean_size": 30.8, "mean_absolute_difference_in_changes_between_members_as_percent_of_their_mean_size": 7.6}, "r²SCAN against HSE06": {"on_each_member's_sign": {"agree": 4, "disagree": 0}, "on_each_pair's_order": {"agree": 4, "disagree": 0, "too_close_to_tell": 2}, "mean_difference": -0.247, "mean_absolute_difference_as_percent_of_the_mean_size": 20.7, "mean_absolute_difference_in_changes_between_members_as_percent_of_their_mean_size": 12.0}}}]}